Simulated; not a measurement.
{"formula": "Sc2MgBi", "space_group": "P4/mmm", "property": "altermagnetism and spin splitting", "method": {"name": "r²SCAN", "program": "dft", "known_error": "Its classing of a given order agreed with a second analysis for all 137 antiferromagnets in our tests, so it is as sure as the calculated order and structure."}, "notes": ["The values leave out spin–orbit coupling.", "The remaining notes are on the crystal's structure and ground state.", "r²SCAN can give a metal moments that are too large, or that the real one lacks, and can choose the wrong order."], "caution": "The crystal's structure or ground state is in some doubt; see the notes after the results.", "values": {"is_altermagnet": false, "largest_spin_moment_within_a_sphere_μB": 0.46}, "structure": {"cell": {"a": 3.88, "c": 6.32}, "sites": [["Sc", "2g", 0, 0, 0.2594], ["Mg", "1c", 0.5, 0.5, 0], ["Bi", "1d", 0.5, 0.5, 0.5]], "relaxed_in": "r²SCAN", "starting_structure": "a calculated one from the Alexandria database"}, "ground_state": {"method": "r²SCAN", "program": "dft", "energy_above_hull_meV_per_atom": 89, "magnetic_order": "antiferromagnetic"}, "notes_on_the_results": {"notes": ["In the calculated order, spins are parallel out to 3.04 Å, and opposed in all of the Sc–Sc pairs at 3.28 Å and in none at 3.88 Å. The real crystal's pattern can be another.", "It isn't an altermagnet, since a translation takes one spin's atoms to the other's, which makes the two spins' bands the same at every k-point. None of the orders that were searched is one.", "The remaining notes are on the crystal's structure and ground state.", "The ground state's bands, in r²SCAN, touch or overlap only slightly, and that functional can close a real gap."]}}